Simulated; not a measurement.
{"formula": "PrCuIn", "space_group": "P-62m", "property": "surface energy and work function", "of": {"face": "(1 0 -1 0)", "termination": "Pr, with Cu at 0.53 Å beneath it as cut"}, "method": {"name": "r²SCAN on a slab", "program": "our DFT code", "known_error": "In our r²SCAN tests, work functions were 0.2 eV too low on average and up to 0.7 (37 faces of 16 crystals), and five elements' mean surface energies within 21% of measurement; compounds' are untested."}, "notes": ["The surface stress is rough: in our test on one face of a metal, it went from 0.8 to 1.9 N/m with the mesh and the thickness.", "The cut breaks 12.7 Pr–Cu (3.09 Å), 12.7 Pr–In (3.32 Å), 12.7 Pr–Pr (3.93 Å) and 6.3 Cu–In (2.91 Å) bonds per nm², for the two new faces together.", "The slab is bare and stoichiometric. A learned potential (PET-OMat) chose its cut and starting positions, from which r²SCAN relaxed it. A reconstruction may have been missed, and no other thickness was tried.", "The remaining notes are on the crystal's structure and ground state.", "Pr is calculated as trivalent, with its 4f electrons held in the core, so their moment and levels are left out. Its PAW file is pslibrary's, regenerated with an added f projector that was set by agreement with VASP."], "structure": {"cell": {"a": 7.534, "c": 4.183}, "sites": [["Pr", "3f", 0.4144, 0, 0], ["Cu", "1a", 0, 0, 0], ["Cu", "2d", "1/3", "2/3", 0.5], ["In", "3g", 0.7558, 0, 0.5]], "relaxed_in": "r²SCAN", "starting_structure": "a calculated one from the Materials Project", "slab": {"atoms": 18, "thickness_A": 13.0, "surface_cell": {"a": 4.18, "b": 7.53, "gamma": 90.0}}}, "values": {"surface_energy_J_per_m2": 1.2, "work_function_eV": 2.92, "tensile_surface_stress_averaged_over_directions_N_per_m": 0.8, "outer_atoms_move_out_from_slab_middle_A": {"Pr": -0.18}}, "ground_state": {"method": "r²SCAN", "program": "our DFT code", "energy_above_hull_meV_per_atom": 0, "magnetic_order_without_4f_moments": "none"}, "run_times": {"this_property": ["The learned potential PET-OMat, first guess at the structure, which DFT may not use (9 atoms): 8 s on 4 vCPUs (AMD EPYC).", "The learned potential PET-OMat, screening and relaxations of candidate slabs, 3 runs (at most 96 atoms): from 21 s (1 face) to 3.0 min (11 faces) on 16 vCPUs, summing to 4.0 min.", "Our DFT code, r²SCAN relaxation in a fixed cell, 4 runs (cell with vacuum): from 27 s (18 atoms, 45 k-points, 4 steps) to 5.4 min (72 atoms, 15 k-points, 5 steps) on 16 vCPUs, summing to 8.4 min.", "Our DFT code, r²SCAN single point, 5 runs: from 27 s (27 atoms, 64 k-points, cell with vacuum) to 5.9 min (72 atoms, 28 k-points, cell with vacuum) on 16 vCPUs, summing to 11 min.", "Our DFT code, r²SCAN single point, 3 runs (9 atoms): from 42 s (1,024 k-points) to 2.5 min (1,176 k-points) on 4 vCPUs (AMD EPYC), summing to 5.3 min.", "Together these used 6.6 vCPU-hours.", "These runs were for 4 cuts of its faces together."]}}